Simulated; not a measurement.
{"formula": "Sr2CoOsO6", "space_group": "P-1", "property": "magnetic ground state among collinear orders", "method": {"name": "r²SCAN+U (U = 2.3 eV on Co)", "program": "dft", "known_error": "On oxides and halides with a U in our tests, it told rightly whether a magnet has a net moment or is an antiferromagnet in 158 of 184, missed measured ordered moments by 0.3 μB on average, and gave an order to 10 of 11 that really have none. Its competing phases and elements may have used one too. Put on one zero, their energies agreed within 0.13 meV per atom in nine of ten, but about one magnetic run in fifty ended in another state."}, "notes": ["The moments are spins alone, and a site's is that within a sphere whose radius is about 0.4 of its atom's shortest bond. That holds only a third to three quarters of a 4d or 5d ion's spin.", "A label such as O3 counts that element's sites, in the structure's order.", "The values with spin–orbit coupling rest on a further run, with no atom moved and the spins started along c. All the others leave it out.", "The ground state's two gaps alone don't show whether spin–orbit coupling has inverted the bands.", "The magnetic orders were compared without spin–orbit coupling, which is strong on Os, and can change which is lowest.", "With a U, an order of the d orbitals can distort a crystal far more than it really does."], "caution": "Some of these results are doubtful; see the notes after them.", "structure": {"cell": {"a": 5.495, "b": 5.542, "c": 5.587, "alpha": 119.35, "beta": 119.03, "gamma": 90.2}, "sites": [["Sr", "2i", 0.2507, 0.7473, 0.5005], ["Co", "1a", 0, 0, 0], ["Os", "1e", 0.5, 0.5, 0], ["O", "2i", 0.2122, 0.2865, 0.9806], ["O", "2i", 0.2539, 0.2875, 0.5179], ["O", "2i", 0.314, 0.7949, 0.038]], "relaxed_in": "r²SCAN+U (U = 2.3 eV on Co)", "starting_structure": "a calculated one from the Materials Project"}, "values": {"magnetic_order": "antiferromagnetic", "kind_of_order_is_decided_in_this_method": true, "net_moment_μB_per_formula_unit": 0.0, "site_moments_μB": {"Co": [2.62, -2.62], "Os": [0.83, -0.83], "O3": [0.03, -0.03], "O2": [0.15, -0.15]}, "with_spin_orbit": {"sizes_of_spin_moments_μB": {"Co": 2.61, "Os": 0.79, "O": {"from": 0.02, "to": 0.14}}}, "without_it_on_the_same_k_points": {"sizes_of_spin_moments_μB": {"Co": 2.62, "Os": 0.83, "O": {"from": 0.01, "to": 0.15}}}, "list_of_orders": [{"order": "the ground state's order (spins opposed in all of the Co–Os pairs at 3.90 Å, none at 4.04 Å, none of the Co–Co pairs at 5.54 Å and all at 5.59 Å)", "energy_meV_per_magnetic_atom": -26}, {"order": "spins opposed in half of the Co–Os pairs at 3.90 Å, none at 4.04 Å, all of the Co–Co pairs at 5.54 Å and all at 5.59 Å", "energy_meV_per_magnetic_atom": -15.6}, {"order": "spins opposed in half of the Co–Os pairs at 3.90 Å, none at 4.04 Å, all of the Co–Co pairs at 5.54 Å and none at 5.59 Å", "energy_meV_per_magnetic_atom": -11.5}, {"order": "Co opposed to Os (spins opposed in all of the Co–Os pairs at 3.90 Å, all at 4.04 Å, none of the Co–Co pairs at 5.54 Å and none at 5.59 Å)", "energy_meV_per_magnetic_atom": -7.1}, {"order": "parallel spins", "energy_meV_per_magnetic_atom": 0}]}, "measured": ["The measured magnetic order is antiferromagnetic, in a slightly monoclinic distortion of the tetragonal structure, at 2 K, by neutron diffraction, on a powder, for the crystal whose published structure has space group I4/m (Yan et al., arXiv:1312.0767, 2013).", "A real order can be non-collinear, or repeat over a longer distance than any of the few arrangements that are calculated."], "ground_state": {"method": "r²SCAN+U", "program": "dft", "energy_above_hull_meV_per_atom": 0}, "notes_on_the_results": {"notes": ["By their coarse meshes of k-points, the list's energies can be several meV off.", "The crystal's relaxation began in space group I4/m with 10 atoms in the primitive cell, and didn't keep that symmetry.", "Spins are opposed in all of the Co–Os pairs at 3.90 Å and in none at 4.04 Å. The pairs that O bridges at over 140° are Co–O–Os at 3.90 Å (162°), all opposed; and Co–O–Os at 4.04 Å (171°), all parallel.", "This is the lowest state found from 21 collinear starts. The list's distances and energies, per Co or Os atom, are from rougher runs with fewer k-points, on one structure close to the final one. With the two compared states relaxed and with the full k-points, this state lies 16.1 meV per Co or Os atom below parallel spins. The list leaves out further states, from −0.6 up.", "The electrons with a U may settle in several states, and this is the lowest that a search found in this cell. The orbitals with a U have less symmetry than the starting structure, and the atoms were free to follow. A run that starts from free atoms' orbitals, with high parallel spins, ends instead in another metallic state. Before DFT's relaxation, which may have begun from a structure that a learned potential had relaxed, that lies 10 meV per atom above the lowest state that a search of the orbitals finds.", "The crystal comes out as a metal with its U, which suits insulators: a U favours moments, and an order of charges or orbitals that would open a gap can be missed."]}}